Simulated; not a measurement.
{"formula": "C28H20Br2HgN8O2", "space_group": "P-1", "property": "point defect", "of": {"defect": "Cl on O's site"}, "method": {"name": "r²SCAN+rVV10 supercell at one k-point, searched from several starting structures in PBEsol, relaxed in VASP, given its energies by single points in our DFT code, corrected for its size, and set against HSE06's band edges", "program": "VASP 6.6.1 for the supercells' structures, with our DFT code for their energies, our DFT code for the band edges and the permittivity, and pydefect 0.10.1 for the correction", "known_error": "Twenty donors' levels were 0.15 eV from measured ones on average, but the seven deeper than 0.1 eV were 0.4 off and the worst 1.4; formation energies were 0.5 eV off for Schottky and Frenkel pairs, nearly all in halides, and a like calculation of neutral oxygen vacancies was 0.8 eV off. All those tests but the oxygen vacancies' had VASP's energies for the supercells, and not our DFT code's. The cells weren't relaxed again in our DFT code, which would usually change the energies only slightly. A capture's relaxation and emission peak are more sensitive to that."}, "notes": ["Charges from +1 to −1 were calculated, in a supercell of 183 atoms whose images lie 11.4 Å apart. There, at one mean-value k-point, away from Γ, VASP relaxed ten defect structures with PBEsol, and then, with r²SCAN+rVV10, the best at each charge that the defect held. A relaxation stops, often at its first step in the second functional, once it is predicted to gain under 4 meV more in the first or 8 meV in the second, and that gain is counted. One that runs out of steps may have up to 50 meV left. The size correction (after Kumagai and Oba) uses a static permittivity of 3.6 to 5.6 by axis.", "The remaining notes are on the crystal's structure and ground state.", "The gap in r²SCAN+rVV10 is typically 20 to 30% too narrow, by our tests."], "caution": "Some of these results are doubtful; see the notes after them.", "values": {"host_band_gap_eV": 2.5, "stable_charges": [1, 0], "further_charges_may_be_stable": true, "transition_levels": [{"charges": "+1/0", "above_valence_band_eV": 0.83, "below_conduction_band_eV": 1.67}], "formation_energy_with_fermi_level_at_valence_band_top_eV": {"+1": 1.54, "0": 2.37}, "formation_energy_with_fermi_level_in_mid_gap_eV": 2.37, "growth_for_these_energies": {"chemical_potentials_from_elements_at_0_K_eV": {"Cl": -2.34, "O": -2.56}, "in_equilibrium_with": ["the phases into which the crystal would decompose, in its place", "elemental C", "solid NH₃ from the Materials Project", "solid C₃H₆N₆", "solid NH₄CH₂O₂N from the Materials Project", "solid NH₄Cl from the Materials Project"]}, "unpaired_electrons": {"+1": 0, "0": 1}, "capture_of_a_carrier": {"charge_before": 1, "captures": "electron", "zero_phonon_line_eV": 1.67, "relaxation_energy_eV": 0.36, "mean_phonon_energy_meV": 126, "huang_rhys_factor": null, "classical_barrier_to_nonradiative_capture_eV": null, "emission_peak_if_radiative_eV": 1.31, "emission_width_at_300_K_eV": 0.5}}, "structure": {"cell": {"a": 3.8, "b": 12.009, "c": 14.173, "alpha": 99.27, "beta": 90.89, "gamma": 90.61}, "sites": [["Hg", "1a", 0, 0, 0], ["C", "2i", -0.0024, 0.8959, 0.6616], ["C", "2i", 0.0158, 0.5637, 0.8015], ["C", "2i", 0.0369, 0.4776, 0.7216], ["C", "2i", 0.0421, 0.3037, 0.5709], ["C", "2i", 0.0741, 0.0953, 0.2415], ["C", "2i", 0.1016, 0.6321, 0.2733], ["C", "2i", 0.1281, 0.2075, 0.4042], ["C", "2i", 0.1332, 0.458, 0.1156], ["C", "2i", 0.1922, 0.4943, 0.6354], ["C", "2i", 0.1998, 0.4078, 0.5597], ["C", "2i", 0.1856, 0.0793, 0.7841], ["C", "2i", 0.2459, 0.6524, 0.1865], ["C", "2i", 0.2612, 0.5671, 0.1095], ["C", "2i", 0.2711, 0.0676, 0.6877], ["O", "2i", 0.3143, 0.2773, 0.3738], ["N", "2i", 0.0174, 0.2131, 0.4955], ["N", "2i", 0.0203, 0.9971, 0.8191], ["N", "2i", 0.1011, 0.717, 0.3494], ["N", "2i", 0.177, 0.9758, 0.6264], ["H", "2i", 0.1246, 0.8547, 0.4912], ["H", "2i", 0.1226, 0.6467, 0.7965], ["H", "2i", 0.1495, 0.3911, 0.0546], ["H", "2i", 0.2079, 0.1627, 0.2131], ["H", "2i", 0.2536, 0.1546, 0.8344], ["H", "2i", 0.3055, 0.5762, 0.63], ["H", "2i", 0.3144, 0.4175, 0.4924], ["H", "2i", 0.3432, 0.7363, 0.1818], ["H", "2i", 0.3736, 0.5843, 0.0435], ["H", "2i", 0.4214, 0.1331, 0.661], ["Br", "2i", 0.5657, 0.1709, 0.0259]], "relaxed_in": "r²SCAN+rVV10", "starting_structure": "a measured one from the Crystallography Open Database"}, "ground_state": {"method": "r²SCAN+rVV10", "program": "our DFT code", "energy_above_hull_meV_per_atom": 231, "magnetic_order": "none"}, "notes_on_the_results": {"notes": ["Aligned by the mean electrostatic potential, HSE06's valence-band top lies 0.26 eV below r²SCAN+rVV10's, and its conduction-band bottom 0.41 eV above r²SCAN+rVV10's, whose gap is 1.83 eV with the supercell's settings. These values leave out spin–orbit coupling, which hardly changes the ground state's gap. Unless it is said below, a deep level stays put while those edges move, so its depth changes by that edge's shift.", "The formation energies and levels are from single points in our DFT code with r²SCAN+rVV10, at the same k-point, on the structures that VASP relaxed: the perfect cell's and the defect's at charges of +1, 0 and −1. The elements' energies are our DFT code's too, as the chemical potentials are. The structures, the spins, the orbitals that decide which states count and the relaxation that follows a capture are VASP's. So are r²SCAN's own gap and band edges above, and the energy by which the perfect crystal traps a carrier, which therefore compares only roughly with the energies here.", "At a charge of +1, it has 1 C at 1.67 Å, where O had 1 C at 1.23 Å, and lies 0.5 Å off the site. At a charge of 0, with one unpaired electron and 47% of the atoms' spin on two C and one N, it has 1 C at 1.70 Å, where O had 1 C at 1.23 Å, and lies 0.4 Å off the site.", "By these energies the crystal can't form from Br₂, H₂, N₂ and O₂ at 1000 K and 1 bar (−1.08 eV for Br, −0.71 eV for H, −1.03 eV for N and −1.10 eV for O), so, of the growths that its competing phases allow, the one that needs the least of those gases is taken, whether or not it is the best. These energies put the crystal 231 meV per atom above its competing phases of other formulas, so it is taken as level with them, which narrows the chemical potentials' range or fixes them.", "At a charge of +1 the defect can capture an electron from the conduction-band bottom, which frees 1.67 eV. The atoms then move, by 3.1 amu^½ Å in mass-weighted distance, and give 0.36 eV to phonons, so the emission peaks at 1.31 eV. Of that relaxation, 0.11 eV is the correction for the cell's size, mostly for the ions' polarisation beyond it. The motion and its forces are only those within the cell. By the forces that set off that motion, the phonons' mean energy is 126 meV. That makes the band 0.50 eV wide at half its height in the cold, and 0.50 eV at 300 K. The classical barrier to capture and the Huang–Rhys factor are too sensitive to the small forces that were left on the initial structure to be given. Any error in HSE06's gap passes into these energies. Stiff modes rule the phonons' mean energy, and far softer ones the atoms' motion, so a Huang–Rhys factor made from that energy couldn't be trusted. The electron is taken from its band's edge, though by this method it first traps itself in this crystal, by perhaps 0.29 eV, which would lower the zero-phonon line by as much. In our tests in GaN, this method's emission peaks were 0.15 to 0.9 eV too low.", "At a charge of −1 the extra electrons spread widely from each of the search's usual starting structures that settled in PBEsol, whose conduction band lies too low. So three distorted starting structures were relaxed again at a k-point where that band lies 0.09 eV higher. None gave a settled structure with those electrons localised in the gap. A DX centre isn't ruled out.", "These numbers aren't settled, and are only for information. With the Fermi level at the valence-band top, the formation energy came out at 5.45 eV at a charge of −1.", "No growth is in equilibrium with so unstable a crystal. Its own atoms' chemical potentials are on average 0.23 eV higher than those that are used, and one element's may be many times that, which would shift the formation energies, but not the levels. The supercell's shape and volume were held, and the strain around this Cl reaches its images, so the formation energies may be too high or too low.", "Only the nearest neighbours are listed, so longer bonds may be left out. HSE06 often makes so wide a gap too narrow, by a few tenths of an eV or, in the widest, by over 2 eV, so levels may lie further from one edge or both than is given, and one just inside the true gap may be missed. The edges' error also passes into the formation energies of charged states, and of those with a shallow or localised carrier.", "The remaining notes are on the crystal's structure and ground state.", "The crystal's relaxation moved far from the starting structure.", "Its volume ends 7% smaller than in the measured structure from which it began. The calculation leaves out thermal and zero-point expansion."]}, "run_times": {"this_property": ["Our DFT code, r²SCAN single point, 2 runs (61 atoms): 10 s (16 k-points) and 21 s (72 k-points) on 16 vCPUs.", "Our DFT code, r²SCAN single point with band energies, 3 runs (61 atoms): from 17 s (16 k-points, bands at 30 k-points) to 30 s (16 k-points, bands at 71 k-points) on 16 vCPUs, summing to 73 s.", "Our DFT code, HSE06 single point with band energies (61 atoms, 20 k-points, bands at 2 k-points): 9.7 min on 32 vCPUs (Intel Xeon).", "Our DFT code, r²SCAN DFPT Γ-point phonons, permittivity and Born charges with their ground state (61 atoms, 24 k-points, further k-points of its own for the field's response): 3.3 min on 16 vCPUs (AMD EPYC).", "Our DFT code, r²SCAN DFPT Γ-point phonons with their ground state (61 atoms, 108 k-points): 51 min on 16 vCPUs (Intel Xeon).", "pydefect, finite-size charge corrections, 10 runs: 2 to 3 s each on 4 vCPUs, summing to 28 s.", "Our DFT code, r²SCAN+rVV10 single point, 4 runs (183 atoms, 1 k-point): from 1.9 min (charged cell) to 5.7 min on 4 vCPUs (Intel Xeon), summing to 14 min.", "Our DFT code, r²SCAN+rVV10 single point with band energies (61 atoms, 32 k-points, bands at 4 k-points): 5.2 min on 4 vCPUs (Intel Xeon).", "Its runs, timed or not, include those on the perfect crystal, and any on an element, but not those behind its hull of competing phases."]}}